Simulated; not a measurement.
{"formula": "K2VBr4F2", "space_group": "I4/mmm", "property": "refractive index and optical absorption", "method": {"name": "r²SCAN+U+rVV10 by independent particles, moved to HSE06's gap, without excitons, local fields, phonons or spin–orbit coupling", "program": "dft", "known_error": "We have no test on magnets, and in our tests on 54 other crystals with direct gaps over 1.2 eV, it missed the refractive index measured below the gap by 3% on average."}, "notes": ["In a magnet one shift for all transitions is crude, and those within an ion's own shell, which colour many such crystals, are missing.", "The onsets share the error of HSE06's gap. In our tests on 44 magnetic insulators of 3d metals, HSE06 missed the measured gap, mostly an edge of absorption, by 0.7 eV on average, and was usually too wide.", "The remaining notes are on the crystal's structure and ground state.", "In our tests on five chlorides and bromides, the gap in r²SCAN with a U was up to 1.5 eV too narrow. We have tested no fluoride, whose gap may be several eV too narrow.", "r²SCAN+U+rVV10 can choose the wrong magnetic order, or give one to a crystal that really has none.", "A U can give moments to a compound with one d electron that really has none, as it does the metal SrVO₃, and VO₂, whose ions really pair."], "caution": "Some of these results are doubtful; see the notes after them.", "values": {"refractive_index_at_long_wavelengths": 1.84, "electronic_permittivity": 3.4, "refractive_index_at_589_nm": 1.92, "refractive_index_at_589_nm_by_polarisation": {"across c": 1.98, "along c": 1.78}, "birefringence_at_long_wavelengths": 0.152, "birefringence_at_589_nm": 0.194, "abbe_number": null, "onset_of_direct_absorption_at_1_per_μm_eV": 3.03, "onset_above_band_gap_eV": 0.53, "onset_of_direct_absorption_at_10_per_μm_eV": 4.19, "direct_absorption_at_589_nm_per_μm": 0, "efficiency_of_an_ideal_solar_cell_0.5_μm_thick_by_direct_absorption_percent": 3.8}, "structure": {"cell": {"a": 7.377, "c": 8.535}, "sites": [["K", "4d", 0, 0.5, 0.25], ["V", "2a", 0, 0, 0], ["Br", "8h", 0.2424, 0.2424, 0], ["F", "4e", 0, 0, 0.2064]], "relaxed_in": "r²SCAN+U+rVV10 (U = 1 eV on V)", "starting_structure": "a calculated one, made by putting other elements into a structure from the Materials Project or the Crystallography Open Database and relaxing it with the learned potential PET-OMat"}, "ground_state": {"method": "r²SCAN+U+rVV10", "program": "dft", "energy_above_hull_meV_per_atom": 20, "magnetic_order": "antiferromagnetic"}, "notes_on_the_results": {"notes": ["Every transition is moved up by 1.07 eV, which makes the least direct gap 2.50 eV, as in HSE06. That is also its band gap.", "The transition across r²SCAN+U+rVV10's least direct gap is forbidden or nearly so: its Kane energy 2|p|²/m is under 0.01 eV. The first transition at that point whose mean Kane energy is 1 eV or more lies 2.27 eV higher.", "Direct absorption that is under 1 per μm, but can still matter in a thick piece, begins at the least direct gap of 2.50 eV.", "Some polarisation reaches 1 per μm at 3.00 eV, and at 3.17 eV all of them do, a spread of 0.17 eV. By axis, it is first reached at 3.03 eV across c and 3.17 eV along c.", "Up to 9 eV, the mean ε₂, smoothed by 0.1 eV, has 6 peaks, of which the lowest in energy and the most prominent are 0.82 at 3.5 eV, 3.4 at 4.6 eV, 2.3 at 6.8 eV and 1.8 at 7.6 eV.", "The mean index rises by 0.0685 from 656 to 486 nm, for an Abbe number of 13.4, which doesn't count, since the crystal absorbs at or near those wavelengths.", "Sunlight (AM1.5G) offers 6.2 mA/cm² above the band gap of 2.50 eV, of which a film 500 nm thick on a mirror, with no reflection at its front, absorbs 1.9. With only the radiative loss of a perfect absorber with that gap, a film's efficiency would be 3.8%.", "The order of its spins splits polarisations that the given structure makes alike, so the spread of the onsets is unsure, and the birefringence may owe something to that order."]}, "run_times": {"this_property": ["HSE06 single point with band energies (18 atoms, 16 k-points, bands at 3 k-points, spin-polarised): 48 s on 16 vCPUs (Intel Xeon).", "r²SCAN+U+rVV10 single point with independent-particle optics (18 atoms, 96 k-points, 24-point k-mesh for the optics, 167 bands, k·p interpolation between the k-points, spin-polarised): 2.0 min on 16 vCPUs (Intel Xeon).", "r²SCAN+U+rVV10 single point with independent-particle optics (18 atoms, 96 k-points, 1 k-point for the optics, 38 empty bands, spin-polarised): 33 s on 16 vCPUs (Intel Xeon).", "Together these used 54 vCPU-minutes."]}}